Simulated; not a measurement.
{"formula": "PuFe2Si2", "space_group": "C2/m", "property": "relaxed structure and formation energy", "method": {"name": "r²SCAN", "program": "dft", "known_error": "On compounds of Pa to Cm in our tests, with or without rVV10, it missed over 50 measured formation enthalpies by 0.07 to 0.08 eV per atom and 147 volumes by 2.2% on average."}, "notes": ["A learned potential took the relaxation's first steps, and DFT finished it. No distortion of lower symmetry was looked for, except any that an order of spins or orbitals brings, so the crystal may be unstable against one.", "The values with spin–orbit coupling rest on a further run, with no atom moved and the spins started along c. All the others leave it out. With Pa to Cm we haven't tested the coupling's effect on the formation energy against measurement, and it can differ much between functionals and between programs.", "The hull is built from a list of measured and predicted phases of these elements, in the same method. Most of those were relaxed by a learned potential and then loosely by DFT, which in a few left the potential's cell as it was.", "In our tests the cohesive energies of 22 transition metals missed by 0.4 eV per atom on average, and a compound carries its elements' errors in proportion.", "In our tests the cohesive energies of Th to Cm missed by up to 1 eV per atom.", "The density takes Pu's mass number as 244.", "The states at the Fermi level are averaged over about 0.1 eV.", "r²SCAN puts the magnetic metals Cr, Fe and Co too low in energy beside many of their compounds, so one that has been made can seem unstable, most of all where that element is among its competing phases. In our tests, the formation energies of CoSb, Co₂P, Zr₂Co, HfCo₂, FeGe, FeSi and Cr₃Si lay about 0.1 to 0.2 eV per atom above measured ones, but those of Pt's alloys with Cr or Fe (CrPt₃, FePt, FePt₃ and Fe₃Pt) lay about as far below.", "A partly filled 5f shell has several states in r²SCAN, and a calculation can end in one that is up to 0.1 eV per atom above the lowest, with another gap and another ranking of the magnetic orders. In our tests, r²SCAN's volumes for metals with moments on plutonium ran from 6% too small to 10% too large. An order of the 5f electrons can distort a crystal far more here than it really does: in our tests it strained a cubic one by 3.5%.", "The moments on plutonium are the spins alone, without the orbital moment, which opposes the spin and is usually as large or larger. The real moments on plutonium, and their order, may be quite different, and in many such metals they vanish. With five 5f electrons plutonium's real moment is about 1 μB at most, and with six it is zero, so a larger spin here doesn't mean a larger real moment.", "Plutonium has no stable isotope, so this crystal is radioactive.", "DFT can miss strong correlation in the 5f bands of plutonium, so the real states at the Fermi level may be quite different.", "r²SCAN can give a metal moments that are too large, or that the real one lacks, and can choose the wrong order."], "caution": "Some of these results are doubtful; see the notes after them.", "values": {"formation_energy_eV_per_atom": -0.436, "energy_above_hull_meV_per_atom": 0, "cohesive_energy_eV_per_atom": 4.82, "band_gap_eV": 0.0, "states_at_fermi_level_per_eV_per_atom": 0.82, "unenhanced_sommerfeld_coefficient_mJ_per_K2_per_mol_of_atoms": 1.92, "density_g_per_cm3": 8.68, "volume_Å3_per_atom": 15.77, "magnetic_order": "antiferromagnetic", "kind_of_order_is_decided_in_this_method": true, "net_moment_μB_per_formula_unit": 0.0, "formation_energy_with_spin_orbit_eV_per_atom": -0.444, "band_gap_with_spin_orbit_eV": 0.0, "states_at_fermi_level_with_spin_orbit_per_eV_per_atom": 0.91, "dimensions_of_bonding": 3, "is_polar": false, "nearest_neighbours_Å": {"Fe–Si": 2.36, "Pu–Si": 3.05}, "neighbours": {"Pu": "8 Si (4 at 3.05, 2 at 3.06 and 2 at 3.10 Å) and 8 Fe (4 at 3.11 and 4 at 3.27 Å)", "Fe": "4 Si at 2.36 Å, 4 Fe (1 at 2.59, 2 at 2.84 and 1 at 2.99 Å) and 4 Pu (2 at 3.11 and 2 at 3.27 Å)", "Si": "4 Fe at 2.36 Å, 1 Si at 2.44 Å and 4 Pu (2 at 3.05, 1 at 3.06 and 1 at 3.10 Å)"}, "shortest_distances_of_other_pairs_Å": {"Pu–Pu": 3.98}, "lowest_mixture_of_other_formulas": [{"formula": "Fe3Si", "space_group": "Pm-3n", "share_of_atoms": 0.4, "formation_energy_eV_per_atom": -0.217, "structure_is_from": "our own calculations"}, {"formula": "PuFeSi2", "space_group": "P2_1/m", "share_of_atoms": 0.4, "formation_energy_eV_per_atom": -0.524, "structure_is_from": "OQMD"}, {"formula": "PuSi", "space_group": "Pnma", "share_of_atoms": 0.2, "formation_energy_eV_per_atom": -0.68, "structure_is_from": "the Materials Project"}], "energy_above_that_mixture_meV_per_atom": -4}, "structure": {"cell": {"a": 5.66, "b": 5.587, "c": 5.659, "beta": 118.21}, "sites": [["Pu", "2a", 0, 0, 0], ["Fe", "4h", 0, 0.232, 0.5], ["Si", "4i", 0.388, 0, 0.7552]], "relaxed_in": "r²SCAN", "before_relaxation": {"source": "a calculated one from the Materials Project", "left_out_as_compressed": true, "compared_with": "the relaxed cell, which is over 3% larger"}}, "notes_on_the_results": {"notes": ["The crystal's relaxation began in space group I4/mmm with 5 atoms in the primitive cell, and didn't keep that symmetry.", "The formation energy is relative to distorted δ-Pu (not its usual form, antiferromagnetic in r²SCAN, unlike the real metal), ferromagnetic bcc Fe and diamond Si.", "The Fe₃Si in the mixture lies 15 meV per atom below a measured form, which is in space group Fm-3m (COD 9015475).", "Another structure of this formula, one from the Materials Project in space group I4/mmm, lies 1 meV per atom above the crystal, which counts as a tie, and has nearly the same volume."]}, "run_times": {"relaxation_and_ground_state": ["r²SCAN single point, 22 runs (spin-polarised): from 8 s (5 atoms, 576 k-points, light settings) to 5.6 min (10 atoms, 576 k-points) on 4 vCPUs, summing to 27 min.", "r²SCAN single point, 6 runs (10 atoms, 288 k-points, spin-polarised, light settings): 10 s to 2.9 min each on 16 vCPUs, summing to 5.3 min.", "r²SCAN relaxation (5 atoms, 512 k-points, spin-polarised, 8 steps): 13 s on one H100 GPU.", "r²SCAN relaxation, 4 runs (spin-polarised): from 61 s (5 atoms, 512 k-points, 6 steps) to 37 min (10 atoms, 256 k-points, 14 steps) on 4 vCPUs (Intel Xeon), summing to 77 min.", "r²SCAN relaxation (10 atoms, 240 k-points, spin-polarised, 14 steps): 6.8 min on 16 vCPUs (AMD EPYC).", "r²SCAN single point, with its SCF unconverged (10 atoms, 288 k-points, spin-polarised, light settings): 2.0 min on 16 vCPUs (AMD EPYC).", "r²SCAN single point with band energies (10 atoms, 576 k-points, bands at 415 k-points, spin-polarised): 2.1 min on 16 vCPUs (AMD EPYC).", "r²SCAN single point with density of states (10 atoms, 126 k-points, 1,008-point k-mesh for the density of states, spin-polarised): 10 s on one H100 GPU.", "r²SCAN+SOC single point with density of states (10 atoms, 126 k-points, 1,008-point k-mesh for the density of states): 3.9 min on 16 vCPUs (AMD EPYC).", "Together these used 12 vCPU-hours and 23 s of an H100."]}}